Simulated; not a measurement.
{"formula": "Fe0.25La0.75Pd3", "space_group": "Pm-3m", "property": "random alloy", "of": {"alloy": "Fe1-xLaxPd3", "x": 0.75}, "method": {"name": "r²SCAN on a special quasirandom cell of 64 atoms, at 0 K and without the entropy of mixing", "program": "The DFT code, and icet 4.0 for the arrangement", "known_error": "We have no test on such alloys, and in our tests on eight alloys of two metals, the mixing energy missed the measured or fitted one by 17 meV per atom on average, and by 48 in Cu–Au."}, "notes": ["In our tests on metals, r²SCAN made strong magnets' moments 14% too large on average, and gave moments to many that have no magnetic order, which can also shift a mixing energy.", "The cell holds only 4 Fe atoms, so it is a rough stand-in for a random alloy.", "The distances are means over each shared site's 12 nearest atoms.", "r²SCAN puts the magnetic metals Cr, Fe and Co too low in energy beside many of their compounds, so one that has been made can seem unstable, most of all where that element is among its competing phases. In our tests, the formation energies of CoSb, Co₂P, Zr₂Co, HfCo₂, FeGe, FeSi and Cr₃Si lay about 0.1 to 0.2 eV per atom above measured ones, but those of Pt's alloys with Cr or Fe (CrPt₃, FePt, FePt₃ and Fe₃Pt) lay about as far below."], "values": {"mixing_energy_meV_per_atom": 36.5, "interaction_parameter_eV_per_shared_site": 0.779, "formation_energy_eV_per_atom": -0.618, "net_spin_moment_μB_per_atom": 0.26, "mean_sizes_of_spin_moments_in_atomic_spheres_μB": {"Fe": 3.69, "Pd": 0.06}, "density_g_per_cm3": 10.36, "volume_Å3_per_atom": 17.53, "volume_above_vegards_law_percent": 0.6, "mean_nearest_neighbour_distances_Å": {"Fe–Pd": 2.81, "La–Pd": 2.95}}, "structure": {"cell": {"a": 4.124}, "sites": [[{"Fe": 0.25, "La": 0.75}, "1a", 0, 0, 0], ["Pd", "3c", 0, 0.5, 0.5]], "relaxed_in": "r²SCAN", "starting_structure": "one between the relaxed FePd3 and LaPd3, both begun in the structure of FePd3, which is a calculated one from the Materials Project"}, "ground_state": {"method": "r²SCAN", "program": "dft", "energy_above_hull_meV_per_atom": 37}, "notes_on_the_results": {"notes": ["The mixing energy takes the end members on their usual meshes, and would be 34.9 meV per atom with them on the cell's own k-points. In our tests on small cells of metals, the k-points left errors of up to 4 meV per atom in the mixing energy.", "The cell's spins were started in the ferromagnetic order that was found for FePd3. No other start was tried, so a lower state may exist, and a real alloy's spins may be disordered. The mixing energy is taken from each end member's own lowest state, which for LaPd3 has no moments.", "The structure is the supercell's average, in FePd3's symmetry, and the atoms lie up to 0.18 Å from its sites. A learned potential took the relaxation's first steps, and DFT finished it.", "The formation energy is relative to double hcp La, ferromagnetic bcc Fe and fcc Pd (ferromagnetic in r²SCAN, unlike the real metal; the moments lower that metal by about 10 meV per Pd atom)."]}, "run_times": {"this_property": ["r²SCAN single point, 10 runs: from 3 s (4 atoms, 256 k-points, spin-polarised) to 41 s (16 atoms, 256 k-points, spin-polarised, light settings) on 4 vCPUs, summing to 2.1 min.", "r²SCAN relaxation, 3 runs (spin-polarised, 5 steps): from 14 s (4 atoms, 686 k-points) to 55 s (4 atoms, 3,456 k-points) on 4 vCPUs, summing to 97 s.", "r²SCAN single point (4 atoms, 686 k-points, spin-polarised, light settings): 8 s on 4 vCPUs (AMD EPYC).", "r²SCAN single point with band energies (4 atoms, 3,456 k-points, bands at 140 k-points, spin-polarised): 20 s on 4 vCPUs (Intel Xeon Platinum 8375C).", "The learned potential PET-MAD, first guess at the structure, which DFT may not use (4 atoms): 12 s on 4 vCPUs (AMD EPYC).", "r²SCAN single point, 6 runs (4 atoms): from 4 s (686 k-points, light settings) to 7 s (12×12×12 k-mesh) on 4 vCPUs, summing to 32 s.", "r²SCAN single point (64 atoms, 108 k-points, spin-polarised): 7.2 min on 32 vCPUs (AMD EPYC).", "r²SCAN relaxation, 2 runs (4 atoms, 4 steps): 4 s (500 k-points) and 11 s (2,916 k-points) on 4 vCPUs (AMD EPYC).", "r²SCAN relaxation (64 atoms, 60 k-points, spin-polarised, 3 steps): 5.3 min on 32 vCPUs (AMD EPYC).", "r²SCAN single point with band energies (4 atoms, 686 k-points, bands at 118 k-points): 7 s on 4 vCPUs (AMD EPYC).", "The learned potential PET-OMat, relaxations of the shaken end members, with the choice of their supercell (64 atoms): 21 s on 4 vCPUs (AMD EPYC).", "icet and the learned potential PET-OMat, search for a special quasirandom structure, and its relaxation to start DFT from (64 atoms): 26 s on 4 vCPUs (AMD EPYC).", "Together these used 7.1 vCPU-hours.", "Its runs, timed or not, include those on its pure end members."]}}